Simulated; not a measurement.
{"formula": "Cr3C", "space_group": "Pnma", "property": "dilute substitutional solute", "of": {"solute": "O", "on_the_site_of": "C"}, "method": {"name": "r²SCAN supercell, relaxed in a fixed cell and corrected for its strain", "program": "dft", "known_error": "In pure non-magnetic metals, plain r²SCAN missed 22 measured heats of solution by 0.13 eV on average and up to 0.5, 32 changes of volume by 0.6 Å³ and up to 3.8, with transition metals' the worst, and 18 bindings with a vacancy by 0.07 eV and up to 0.2, and all three heats at saturation were 0.3 to 0.7 eV too high; no compound was checked; no magnet was checked in this functional."}, "notes": ["The remaining notes are on the crystal's structure and ground state.", "r²SCAN puts the magnetic metals Cr, Fe and Co too low in energy beside many of their compounds, so one that has been made can seem unstable, most of all where that element is among its competing phases.", "r²SCAN can give a metal moments that are too large, or that the real one lacks, and can choose the wrong order."], "values": {"replaces": "C", "heat_of_solution_from_its_element_eV": -0.61, "chemical_potential_of_the_replaced_atom_for_that_heat_from_its_element_eV": -0.01, "heat_of_solution_at_saturation_eV": 3.45, "change_of_volume_Å3_per_solute_atom": 3.2}, "structure": {"cell": {"a": 5.195, "b": 6.581, "c": 4.56}, "sites": [["Cr", "4c", 0.0272, 0.25, 0.1538], ["Cr", "8d", 0.1764, 0.0571, 0.6594], ["C", "4c", 0.3744, 0.25, 0.9326]], "relaxed_in": "r²SCAN", "starting_structure": "a calculated one from the Materials Project"}, "ground_state": {"method": "r²SCAN", "program": "dft", "energy_above_hull_meV_per_atom": 113, "magnetic_order": "ferrimagnetic"}, "notes_on_the_results": {"notes": ["One atom of O took the place of one of C in a ferrimagnetic supercell of 96 atoms that repeats every 9.5 Å, and the atoms were relaxed in the fixed cell.", "Its heat of solution on C is −0.61 eV, counted from O₂ molecules, so dissolving it gives off heat. By these energies the host lies above a mixture of other phases, and so can't grow in equilibrium. The conditions that those would set stand in for its growth, with a chemical potential, counted from the element at 0 K, of −0.01 eV for C. At saturation the heat on C is 3.45 eV, with chemical potentials, counted from the elements at 0 K, of −4.06 eV for O and −0.01 eV for C, in equilibrium with elemental Cr, solid Cr₃C₂ from the Materials Project and solid Cr₂O₃ from the Materials Project. The higher the heat at saturation, the less dissolves there. The other elements' sites weren't calculated, and may be cheaper. The host lies 113 meV per atom above its competing phases of other formulas, and is taken as level with them for the chemical potentials, which is a convention: setting them by the host and some of those phases could move a heat by many times that much.", "Relaxing moves the nearest atoms: 8 Cr by 0.02 Å outwards on average. The O ends 0.06 Å off the site, and as nearest neighbours has 8 Cr at 2.00 to 2.35 Å. By the cell's stress and the host's bulk modulus, each atom of O would swell the crystal by 3.2 Å³, or 33% of a mean atom's volume. The O itself has next to no moment. The cell has a net moment of 0.59 μB.", "No site between the atoms was calculated. The cell was relaxed again after the O had been pushed 0.3 Å off its place, so that no symmetry could hold it. That gained no more than 0.02 eV. A lower form may still have been missed. Zero-point motion and the entropy of vibrations are left out."]}, "run_times": {"this_property": ["Choice of a supercell: 2 s on 16 vCPUs (AMD EPYC).", "r²SCAN single point (16 atoms, 1,050 k-points, spin-polarised): 3.1 min on 16 vCPUs (AMD EPYC).", "r²SCAN single point, 3 runs (spin-polarised): from 2.5 min (16 atoms, 1,050 k-points) to 15 min (96 atoms, 175 k-points) on 16 vCPUs (AMD EPYC), summing to 20 min.", "r²SCAN relaxation in a fixed cell, 3 runs (96 atoms, 18 k-points, spin-polarised): from 2.8 min (4 steps) to 7.2 min (6 steps) on 16 vCPUs (AMD EPYC), summing to 14 min.", "Together these used 9.8 vCPU-hours.", "Its runs, timed or not, include those on the perfect crystal, but not any shared ones behind its elements' energies and its competing phases."]}}